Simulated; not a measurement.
{"formula": "BaAg2Bi2O6", "space_group": "C2/m", "property": "band gap", "method": {"name": "HSE06, without phonons or spin–orbit coupling, but for the values that name the coupling", "program": "dft", "known_error": "In our tests HSE06 closed several narrow gaps, of up to 0.3 eV, and an optical one of 0.75 eV. A zero can also be false where the real crystal has a lower symmetry."}, "notes": ["The calculation keeps the crystal's symmetry, so it could miss a gap that needs orbitals or charges to order, or atoms to pair.", "The remaining notes are on the crystal's structure and ground state.", "r²SCAN puts Cu's and Ag's filled d levels too high, so such a compound's gap is typically 0.8 to 1.5 eV too narrow, and can close."], "values": {"band_gap_eV": 0.0, "band_gap_with_spin_orbit_eV": 0.0}, "structure": {"cell": {"a": 6.459, "b": 10.771, "c": 6.985, "beta": 113.98}, "sites": [["Ag", "4g", 0, 0.1988, 0], ["Ba", "2c", 0, 0, 0.5], ["Bi", "4h", 0, 0.3406, 0.5], ["O", "4i", 0.4515, 0, 0.669], ["O", "8j", 0.1246, 0.1951, 0.3209]], "relaxed_in": "r²SCAN", "starting_structure": "a calculated one from the Alexandria database"}, "ground_state": {"method": "r²SCAN", "program": "dft", "energy_above_hull_meV_per_atom": 156, "band_gap_eV": 0.0, "band_gap_with_spin_orbit_eV": 0.0, "magnetic_order": "none"}, "notes_on_the_results": {"notes": ["The valence and conduction bands overlap, by at least 0.10 eV.", "When HSE06 is made self-consistent with spin–orbit coupling, any gap is still under 0.05 eV.", "The remaining notes are on the crystal's structure and ground state.", "The crystal's relaxation began in space group P-1 with 11 atoms in the primitive cell, and ended within 0.03 Å of the higher symmetry of space group C2/m."]}, "run_times": {"this_property": ["HSE06 single point with band energies (11 atoms, 80 k-points, bands at 10 k-points): 32 s on 16 vCPUs (AMD EPYC).", "HSE06 single point (11 atoms, 80 k-points): 24 s on 16 vCPUs (AMD EPYC).", "HSE06+SOC single point with band energies (11 atoms, 80 k-points, bands at 5 k-points): 2.5 min on 32 vCPUs (AMD EPYC).", "Together these used 95 vCPU-minutes."]}}